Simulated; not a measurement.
{"formula": "ZnCrRhO4", "space_group": "Imma", "property": "refractive index and optical absorption", "method": {"name": "r²SCAN+U by independent particles, moved to HSE06's gap, without excitons, local fields, phonons or spin–orbit coupling", "program": "dft", "known_error": "We have no test on magnets, and in our tests on 54 other crystals with direct gaps over 1.2 eV, it missed the refractive index measured below the gap by 3% on average."}, "notes": ["The onsets share the error of HSE06's gap. In our tests on 44 magnetic insulators of 3d metals, HSE06 missed the measured gap, mostly an edge of absorption, by 0.7 eV on average, and was usually too wide.", "The remaining notes are on the crystal's structure and ground state.", "In our tests on oxides, the gap in r²SCAN with a U missed measured ones by 0.5 eV on average, and was about as often too wide as too narrow.", "r²SCAN+U can choose the wrong magnetic order, or give one to a crystal that really has none."], "caution": "Some of these results are doubtful; see the notes after them.", "values": {"refractive_index_at_long_wavelengths": 2.25, "electronic_permittivity": 5.07, "refractive_index_at_589_nm": 2.33, "refractive_index_at_589_nm_by_polarisation": {"along a": 2.31, "along b": 2.37, "along c": 2.32}, "birefringence_at_long_wavelengths": 0.052, "birefringence_at_589_nm": 0.055, "abbe_number": 20, "onset_of_direct_absorption_at_1_per_μm_eV": 3.58, "onset_above_band_gap_eV": 0.56, "onset_of_direct_absorption_at_10_per_μm_eV": 3.89, "direct_absorption_at_589_nm_per_μm": 0, "efficiency_of_an_ideal_solar_cell_0.5_μm_thick_by_direct_absorption_percent": 0.9}, "structure": {"cell": {"a": 5.887, "b": 6.036, "c": 8.395}, "sites": [["Zn", "4e", 0, 0.25, 0.6299], ["Cr", "4c", 0.25, 0.25, 0.25], ["Rh", "4a", 0, 0, 0], ["O", "8h", 0, 0.0254, 0.2444], ["O", "8i", 0.2333, 0.25, 0.013]], "relaxed_in": "r²SCAN+U (U = 1 eV on Cr)", "starting_structure": "a calculated one from the Alexandria database"}, "ground_state": {"method": "r²SCAN+U", "program": "dft", "energy_above_hull_meV_per_atom": 0, "magnetic_order": "antiferromagnetic"}, "notes_on_the_results": {"notes": ["Every transition is moved up by 1.52 eV, which makes the least direct gap 3.02 eV, as in HSE06. That is also its band gap.", "The transition across r²SCAN+U's least direct gap is forbidden or nearly so: its Kane energy 2|p|²/m is under 0.01 eV. No transition at that point up to 3.0 eV higher has a mean Kane energy of 1 eV.", "Direct absorption that is under 1 per μm, but can still matter in a thick piece, begins at the least direct gap of 3.02 eV.", "Some polarisation reaches 1 per μm at 3.55 eV, and at 3.66 eV all of them do, a spread of 0.11 eV. By axis, it is first reached at 3.55 eV along a, 3.60 eV along b and 3.66 eV along c.", "Up to 10 eV, the mean ε₂, smoothed by 0.1 eV, has peaks of 3.9 at 4.7 eV and 9.5 at 7.6 eV.", "Sunlight (AM1.5G) offers 1.8 mA/cm² above the band gap of 3.02 eV, of which a film 500 nm thick on a mirror, with no reflection at its front, absorbs 0.4. With only the radiative loss of a perfect absorber with that gap, a film's efficiency would be 0.9%. That is as uncertain as the absorption near the edge.", "The shift exceeds the gap that it corrects, so the strength of the absorption near the edge is uncertain. Where that absorption is strong, the index is uncertain too, even at long wavelengths. In a magnet one shift for all transitions is crude, and those within an ion's own shell, which colour many such crystals, are missing."]}, "run_times": {"this_property": ["HSE06 single point with band energies (28 atoms, 24 k-points, bands at 2 k-points, spin-polarised): 69 s on 16 vCPUs (AMD EPYC).", "r²SCAN+U single point with independent-particle optics (28 atoms, 160 k-points, 40-point k-mesh for the optics, 245 bands, k·p interpolation between the k-points, spin-polarised): 2.2 min on 16 vCPUs (AMD EPYC).", "r²SCAN+U single point with independent-particle optics (28 atoms, 160 k-points, 1 k-point for the optics, 75 empty bands, spin-polarised): 75 s on 16 vCPUs (AMD EPYC).", "Together these used 74 vCPU-minutes."]}}